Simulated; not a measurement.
{"formula": "Mg4AgAl", "space_group": "I422", "property": "relaxed structure and formation energy", "method": {"name": "r²SCAN", "program": "dft", "known_error": "On alloys and other crystals with few anions or none in our tests, it missed measured formation enthalpies by 0.05 eV per atom and volumes by 1.5% on average. Its competing phases and elements may have used any of our builds. Put on one zero, their energies agreed within 0.13 meV per atom in nine of ten, but about one magnetic run in fifty ended in another state."}, "notes": ["A learned potential took the relaxation's first steps, and DFT finished it. No distortion of lower symmetry was looked for, except any that an order of spins or orbitals brings, so the crystal may be unstable against one.", "The hull is built from a list of measured and predicted phases of these elements, in the same method. Most of those were relaxed by a learned potential and then loosely by DFT, which in a few left the potential's cell as it was.", "In our tests the cohesive energies of 22 transition metals missed by 0.4 eV per atom on average, and a compound carries its elements' errors in proportion.", "The states at the Fermi level are averaged over about 0.1 eV.", "The formation energy is relative to hcp Mg, fcc Ag and fcc Al.", "Our list of phases has no other structure of this formula, so none was compared."], "caution": "Some of these results are doubtful; see the notes after them.", "structure": {"cell": {"a": 6.799, "c": 5.347}, "sites": [["Mg", "8j", 0.3396, 0.8396, 0.25], ["Ag", "2a", 0, 0, 0], ["Al", "2b", 0, 0, 0.5]], "relaxed_in": "r²SCAN", "before_relaxation": {"source": "a calculated one from the Alexandria database", "space_group": "I422", "cell": {"a": 6.913, "c": 5.278}, "sites": [["Mg", "8j", 0.3439, 0.8439, 0.25], ["Ag", "2a", 0, 0, 0], ["Al", "2b", 0, 0, 0.5]]}}, "values": {"formation_energy_eV_per_atom": -0.065, "energy_above_hull_meV_per_atom": 31, "cohesive_energy_eV_per_atom": 2.28, "band_gap_eV": 0.0, "states_at_fermi_level_per_eV_per_atom": 0.38, "unenhanced_sommerfeld_coefficient_mJ_per_K2_per_mol_of_atoms": 0.88, "density_g_per_cm3": 3.12, "volume_Å3_per_atom": 20.6, "magnetic_order": "none", "dimensions_of_bonding": 3, "is_polar": false, "nearest_neighbours_Å": {"Ag–Al": 2.67, "Mg–Ag": 2.88}, "neighbours": {"Mg": "2 Ag at 2.88 Å, 2 Al at 2.88 Å and 7 Mg (1 at 3.09, 2 at 3.18 and 4 at 3.45 Å)", "Ag": "2 Al at 2.67 Å and 8 Mg at 2.88 Å", "Al": "2 Ag at 2.67 Å and 8 Mg at 2.88 Å"}, "lowest_mixture_of_other_formulas": [{"formula": "Mg26Ag7", "space_group": "Fm-3", "share_of_atoms": 0.464, "formation_energy_eV_per_atom": -0.117, "structure_is_from": "the Materials Project"}, {"formula": "Mg3Al2", "space_group": "P4_132", "share_of_atoms": 0.331, "formation_energy_eV_per_atom": -0.018, "structure_is_from": "OQMD"}, {"formula": "Mg3Ag2Al", "space_group": "Fd-3m", "share_of_atoms": 0.205, "formation_energy_eV_per_atom": -0.174, "structure_is_by_analogy": true}], "energy_above_that_mixture_meV_per_atom": 31}, "notes_on_the_results": {"notes": ["In a separate calculation of its elastic constants at 0 K, a strain lowered the structure's energy, so it came out mechanically unstable. These values are for it undistorted.", "No moments survive from a start with parallel spins."]}, "run_times": {"relaxation_and_ground_state": ["The learned potential PET-MAD, first guess at the structure, which DFT may not use (6 atoms): 14 s on 4 vCPUs (AMD EPYC).", "r²SCAN single point, 4 runs (6 atoms): from 6 s (256 k-points, light settings) to 14 s (256 k-points, spin-polarised, light settings) on 4 vCPUs, summing to 42 s.", "r²SCAN relaxation (6 atoms, 7×7×7 k-mesh, 5 steps): 17 s on 4 vCPUs (AMD EPYC).", "r²SCAN relaxation (6 atoms, 720 k-points, 7 steps): 13 s on 16 vCPUs (AMD EPYC).", "r²SCAN single point with band energies (6 atoms, 320 k-points, bands at 163 k-points): 18 s on 4 vCPUs (AMD EPYC).", "Together these used 9.5 vCPU-minutes."]}}